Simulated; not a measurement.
{"material": "amorphous SiO₂/largely crystalline HfO₂ with an oxide layer of 50% Ho and 50% Lu", "family": "dipole layers between amorphous silica and largely crystalline hafnia", "design": {"dopant": "Lu", "codopant": "Ho", "share": 50}, "added_cations_1e14_per_cm2": {"Ho": 3.63, "Lu": 3.63}, "method": "Learned potentials made this structure. NEP89 quenched the two films, and PET-MAD relaxed them, and then, with every mass set to 25 u, melted the middle of the stack at 5000 K, held it at 3200 K for 4.5 ps, cooled it to 1400 K in 9 ps and then to 100 K, and relaxed it. r²SCAN in our DFT code at 500 eV (PAW, Γ point, dipole correction) then relaxed it for up to 12 steps, towards 0.12 eV/Å. Atoms tagged 0 stayed where the potentials put them, and those tagged 2 moved as one body. The undoped stacks' and crystalline oxides' values were calculated beforehand in our DFT code, with the same PAW files. A threshold shift is the vacuum step of a blank, which is the same stack with a layer of HfO₂, less this stack's. The learned potential is poor for open 4f shells, so it melted Y in place of Ho, and only the DFT relaxation tells the two apart. There Ho is trivalent, with its 4f electrons held in the core, so their levels are left out of the gap.", "check_against_measurements": "This method missed its check: for six elements, differences between mean shifts were 0.32 V off, where 0.25 was allowed and predicting no change gives 0.44. That supports a large change's direction, and not its size. The other quantities are unchecked. No measured shift was compared for Ho. No measured shift was compared for Lu.", "limits": "There is no silicon channel, gate metal or fixed charge, and the layer was put at the interface by hand. The potentials have no explicit long-range electrostatics. PET-MAD's energies favour large dipoles more than r²SCAN's do, so it probably exaggerates differences between layers. The slab's free faces can set its gap. The melt's height is fixed by an assumed volume for each oxide, which the added thickness mostly repeats.", "note": "This is one small glass. Its step scatters from glass to glass by 0.6 to 1.2 V, depending on the layer, so only the mean of many is a prediction. A state's shares are as our DFT code divides it among the atoms, and another division would give other shares.", "caution": "Some of these results are doubtful; see the notes after them.", "zero_of_the_shifts": "The blank only adds HfO₂ to HfO₂, which should shift nothing, yet its vacuum step lies 0.26 ± 0.05 V from that of the stack with no layer, for an unknown cause. So the zero of these shifts is unsure by about that much, and those from the blank were mostly more negative than the measured ones. This layer's mean shift is negative from the blank and positive from the stack with no layer, so the calculation doesn't show which way it moves a threshold.", "threshold_shift_of_all_cells_V": {"mean": -0.219, "standard_error": 0.072, "cells": 128, "mean_from_the_stack_with_no_layer": 0.046}, "r2SCAN": {"vacuum_step_hafnia_less_silica_eV": -1.803, "slab_gap_eV": 3.341, "highest_filled_state_shares": {"O": 0.93, "Si": 0.04, "Hf": 0.0, "Lu": 0.04, "Ho": 0.0}, "lowest_empty_state_shares": {"O": 0.48, "Si": 0.01, "Hf": 0.22, "Lu": 0.22, "Ho": 0.06}, "threshold_shift_V": 0.215, "largest_force_left_eV_per_angstrom": 0.118, "dopants": {"Ho": {"effective_coordination_number": 5.55, "oxygen_bond_angstrom": 2.231, "share_of_its_oxygens_on_Si": 0.35, "share_of_its_oxygens_on_Hf": 0.7}, "Lu": {"effective_coordination_number": 4.63, "oxygen_bond_angstrom": 2.191, "share_of_its_oxygens_on_Si": 0.88, "share_of_its_oxygens_on_Hf": 0.19}}, "Si_O_Si_bridges": 39, "oxygens_on_one_Si": 18, "O_O_bonds": 0}, "structure_from_the_learned_potentials": {"cell_angstrom": [10.5, 10.5, 29.0], "elements": "O Si O O Si O O O O O O O Si Si O O Si Si O O Si O O O O O O Si Si O Si Si O Si Si Si O Si O O O Si Si O O O O O Si Si O O Si Si O O O O O O Si O O O O Si O O O O Si O O O O Hf O O Hf O O O O O O O Hf O O O O O O Hf O O O O Hf O O O Hf Hf O O Hf Hf O O O O O O O O Hf O Hf O Hf Hf O Hf O Hf O Hf O Hf Hf O Hf O O Hf O Hf Hf O O Hf O Hf Lu O Lu O Ho O O Ho O O O O O Lu O O Lu O Ho Ho", "tags": "11101010001001110000010010011111101100010101111100010010000101001011001012222211221111222121212211221211112221111112122212222121211121212221121111111111111111111111", "positions_angstrom": [[1.791, 3.659, 10.003], [2.615, 7.62, 12.081], [10.284, 2.972, 12.7], [10.174, 3.996, 5.198], [6.061, 1.625, 11.71], [6.128, 1.006, 5.676], [5.647, 1.484, 10.162], [4.032, 7.667, 8.299], [0.287, 7.834, 7.514], [8.171, 8.088, 7.863], [5.879, 0.014, 12.367], [9.475, 1.37, 5.589], [5.433, 10.312, 6.57], [3.303, 3.531, 9.326], [9.711, 9.21, 9.802], [0.329, 1.293, 9.332], [9.619, 8.668, 8.264], [2.504, 10.096, 6.832], [2.319, 4.42, 5.576], [2.261, 8.677, 6.03], [0.765, 8.012, 5.969], [7.115, 7.113, 9.959], [1.303, 0.606, 6.459], [10.314, 9.224, 5.359], [8.734, 6.754, 12.221], [5.412, 8.695, 6.253], [7.575, 3.194, 5.5], [1.687, 5.422, 16.228], [5.137, 9.098, 11.83], [4.434, 4.02, 10.308], [7.265, 6.8, 11.548], [0.228, 1.42, 12.373], [9.767, 4.098, 9.866], [4.936, 7.294, 6.995], [7.048, 4.9, 14.833], [1.616, 2.01, 10.007], [6.409, 2.52, 7.802], [6.594, 1.3, 8.863], [6.242, 6.45, 7.442], [3.046, 1.872, 9.188], [8.523, 5.543, 8.422], [9.553, 0.389, 9.867], [10.264, 0.127, 6.243], [8.111, 0.986, 9.371], [1.637, 1.449, 11.549], [3.779, 8.724, 12.684], [6.814, 4.048, 16.178], [6.21, 7.921, 12.155], [9.132, 2.937, 5.906], [0.816, 5.0, 5.83], [6.099, 10.469, 8.053], [2.528, 7.912, 10.46], [6.217, 2.586, 6.177], [9.75, 4.507, 8.296], [3.4, 6.223, 12.56], [9.269, 3.171, 7.51], [0.504, 5.069, 7.428], [4.152, 6.164, 6.119], [0.719, 6.55, 5.266], [4.64, 9.316, 10.292], [3.755, 4.588, 6.349], [5.204, 2.338, 12.909], [2.544, 9.824, 8.424], [3.454, 4.271, 7.913], [1.177, 7.791, 12.743], [7.463, 6.754, 8.435], [7.49, 2.3, 11.787], [9.633, 0.614, 11.486], [3.888, 0.28, 6.429], [4.923, 3.544, 5.851], [3.406, 8.728, 9.354], [9.679, 10.195, 7.706], [6.613, 6.542, 17.823], [2.717, 2.538, 21.782], [10.491, 2.53, 21.977], [4.121, 7.78, 22.272], [2.749, 0.781, 23.733], [8.001, 0.782, 23.733], [5.074, 7.807, 18.47], [3.813, 7.864, 20.14], [10.485, 6.026, 21.981], [7.995, 4.281, 23.748], [3.902, 4.32, 20.208], [6.684, 4.214, 19.254], [4.183, 2.466, 18.145], [0.538, 4.248, 16.103], [9.368, 4.277, 22.272], [2.745, 4.278, 23.743], [0.31, 0.775, 23.792], [9.023, 9.449, 18.033], [2.709, 6.024, 21.785], [6.535, 7.808, 19.976], [7.958, 6.024, 21.787], [7.697, 6.065, 19.584], [7.968, 2.54, 21.787], [10.492, 9.525, 21.973], [9.083, 0.666, 20.125], [6.633, 0.961, 19.334], [1.459, 2.529, 23.364], [7.998, 7.778, 23.738], [1.563, 4.114, 19.343], [5.557, 7.784, 23.802], [5.063, 0.594, 18.087], [10.286, 0.656, 18.345], [1.045, 9.472, 18.157], [9.11, 7.861, 20.076], [4.121, 4.281, 22.272], [6.71, 2.532, 23.369], [5.238, 9.529, 21.98], [10.365, 1.123, 16.448], [5.138, 7.693, 16.052], [7.609, 6.418, 15.045], [1.286, 6.174, 17.685], [8.019, 1.498, 14.791], [1.441, 1.119, 19.408], [0.307, 7.778, 23.797], [6.269, 0.811, 14.502], [5.561, 0.781, 23.795], [9.373, 7.776, 22.269], [5.554, 4.281, 23.801], [7.701, 9.52, 19.622], [4.127, 0.783, 22.268], [2.746, 7.778, 23.74], [6.705, 6.03, 23.372], [5.242, 2.533, 21.979], [7.82, 2.616, 19.72], [5.234, 6.032, 21.986], [2.475, 9.534, 19.646], [2.716, 9.528, 21.784], [2.58, 5.934, 19.645], [10.406, 7.794, 18.431], [9.067, 4.347, 20.168], [1.458, 9.525, 23.364], [6.419, 9.346, 17.9], [7.968, 9.528, 21.785], [2.883, 2.574, 19.697], [0.304, 4.276, 23.798], [9.378, 0.777, 22.267], [6.708, 9.53, 23.366], [3.893, 0.686, 20.095], [5.317, 0.978, 16.157], [1.454, 6.025, 23.368], [9.137, 6.185, 18.151], [7.123, 7.92, 16.168], [3.904, 6.536, 14.741], [1.326, 7.624, 19.84], [4.838, 4.515, 12.23], [3.979, 6.133, 18.27], [5.195, 4.416, 17.547], [3.244, 4.944, 16.109], [6.732, 5.26, 11.698], [10.248, 4.335, 18.243], [8.3, 4.264, 13.976], [3.812, 9.484, 18.116], [7.124, 9.545, 14.942], [9.133, 2.469, 18.247], [5.511, 5.155, 14.233], [8.665, 4.013, 11.646], [9.506, 8.124, 15.541], [1.565, 6.462, 15.004], [10.143, 6.956, 13.904], [0.232, 0.789, 13.85], [9.79, 2.809, 14.856], [9.382, 10.211, 15.166]]}, "structure_after_r2SCAN": {"cell_angstrom": [10.5, 10.5, 29.0], "elements": "O Si O O Si O O O O O O O Si Si O O Si Si O O Si O O O O O O Si Si O Si Si O Si Si Si O Si O O O Si Si O O O O O Si Si O O Si Si O O O O O O Si O O O O Si O O O O Si O O O O Hf O O Hf O O O O O O O Hf O O O O O O Hf O O O O Hf O O O Hf Hf O O Hf Hf O O O O O O O O Hf O Hf O Hf Hf O Hf O Hf O Hf O Hf Hf O Hf O O Hf O Hf Hf O O Hf O Hf Lu O Lu O Ho O O Ho O O O O O Lu O O Lu O Ho Ho", "tags": "11101010001001110000010010011111101100010101111100010010000101001011001012222211221111222121212211221211112221111112122212222121211121212221121111111111111111111111", "positions_angstrom": [[1.758, 3.698, 9.98], [2.467, 7.694, 11.964], [10.151, 3.052, 12.669], [10.174, 3.996, 5.198], [5.963, 1.7, 11.684], [6.128, 1.006, 5.676], [5.627, 1.546, 10.132], [4.032, 7.667, 8.299], [0.287, 7.834, 7.514], [8.171, 8.088, 7.863], [5.715, 0.121, 12.362], [9.475, 1.37, 5.589], [5.433, 10.312, 6.57], [3.274, 3.538, 9.326], [9.704, 9.216, 9.805], [0.319, 1.297, 9.352], [9.619, 8.668, 8.264], [2.504, 10.096, 6.832], [2.319, 4.42, 5.576], [2.261, 8.677, 6.03], [0.765, 8.012, 5.969], [7.071, 7.172, 9.934], [1.303, 0.606, 6.459], [10.314, 9.224, 5.359], [8.643, 6.91, 12.207], [5.412, 8.695, 6.253], [7.575, 3.194, 5.5], [1.516, 5.835, 16.073], [5.035, 9.184, 11.828], [4.404, 4.03, 10.317], [7.185, 6.902, 11.526], [0.119, 1.487, 12.406], [9.739, 4.109, 9.874], [4.936, 7.294, 6.995], [6.968, 5.32, 14.8], [1.575, 2.051, 10.046], [6.409, 2.52, 7.802], [6.594, 1.3, 8.863], [6.242, 6.45, 7.442], [3.021, 1.876, 9.258], [8.523, 5.543, 8.422], [9.544, 0.39, 9.876], [10.264, 0.127, 6.243], [8.099, 0.99, 9.385], [1.551, 1.548, 11.612], [3.666, 8.739, 12.656], [6.668, 4.589, 16.201], [6.125, 8.02, 12.135], [9.132, 2.937, 5.906], [0.816, 5.0, 5.83], [6.099, 10.469, 8.053], [2.457, 7.93, 10.362], [6.217, 2.586, 6.177], [9.75, 4.507, 8.296], [3.2, 6.283, 12.449], [9.269, 3.171, 7.51], [0.504, 5.069, 7.428], [4.152, 6.164, 6.119], [0.719, 6.55, 5.266], [4.572, 9.368, 10.286], [3.755, 4.588, 6.349], [5.111, 2.478, 12.864], [2.544, 9.824, 8.424], [3.454, 4.271, 7.913], [1.028, 7.981, 12.567], [7.463, 6.754, 8.435], [7.419, 2.304, 11.896], [9.589, 0.632, 11.491], [3.888, 0.28, 6.429], [4.923, 3.544, 5.851], [3.392, 8.74, 9.319], [9.679, 10.195, 7.706], [6.301, 7.054, 17.711], [2.423, 3.13, 21.584], [10.198, 3.122, 21.779], [3.828, 8.371, 22.075], [2.456, 1.373, 23.536], [7.707, 1.374, 23.536], [4.8, 8.375, 18.388], [3.525, 8.435, 19.987], [10.191, 6.618, 21.784], [7.701, 4.872, 23.55], [3.634, 4.891, 19.997], [6.398, 4.794, 19.15], [3.946, 3.015, 17.937], [0.345, 4.695, 15.952], [9.074, 4.869, 22.075], [2.452, 4.87, 23.545], [0.017, 1.367, 23.594], [8.774, 10.147, 17.773], [2.415, 6.616, 21.587], [6.266, 8.382, 19.849], [7.665, 6.616, 21.589], [7.45, 6.634, 19.42], [7.674, 3.132, 21.589], [10.198, 10.116, 21.776], [8.798, 1.258, 19.963], [6.39, 1.533, 19.104], [1.165, 3.121, 23.167], [7.704, 8.369, 23.54], [1.279, 4.657, 19.153], [5.263, 8.376, 23.604], [4.812, 1.151, 17.903], [10.063, 1.283, 18.262], [0.777, 10.094, 17.964], [8.845, 8.488, 19.797], [3.828, 4.873, 22.074], [6.416, 3.124, 23.172], [4.944, 10.121, 21.783], [10.301, 1.725, 16.388], [4.915, 8.147, 15.785], [7.572, 6.855, 14.973], [1.054, 6.649, 17.464], [7.935, 1.878, 14.916], [1.205, 1.654, 19.345], [0.013, 8.37, 23.599], [6.237, 1.185, 14.424], [5.267, 1.373, 23.597], [9.079, 8.367, 22.072], [5.26, 4.872, 23.603], [7.468, 10.076, 19.416], [3.833, 1.374, 22.071], [2.452, 8.369, 23.542], [6.411, 6.622, 23.175], [4.949, 3.125, 21.782], [7.54, 3.195, 19.525], [4.941, 6.624, 21.788], [2.179, 10.099, 19.446], [2.422, 10.12, 21.586], [2.272, 6.506, 19.425], [10.136, 8.375, 17.985], [8.806, 4.935, 19.976], [1.164, 10.117, 23.167], [6.169, 9.838, 17.733], [7.674, 10.12, 21.587], [2.64, 3.148, 19.501], [0.01, 4.868, 23.601], [9.084, 1.369, 22.069], [6.414, 10.121, 23.169], [3.655, 1.274, 19.91], [5.163, 1.404, 15.975], [1.16, 6.616, 23.171], [8.862, 6.736, 17.97], [6.812, 8.316, 16.057], [3.749, 6.887, 14.529], [1.067, 8.186, 19.5], [4.736, 4.642, 12.218], [3.704, 6.722, 18.089], [4.946, 4.98, 17.44], [3.07, 5.347, 16.0], [6.655, 5.357, 11.662], [9.973, 4.91, 18.043], [8.173, 4.578, 13.967], [3.559, 10.038, 17.957], [7.133, 9.906, 14.863], [8.884, 3.054, 18.082], [5.439, 5.539, 14.15], [8.559, 4.088, 11.615], [9.686, 8.486, 15.814], [1.441, 6.84, 14.822], [10.012, 7.374, 13.872], [0.082, 0.882, 13.888], [9.694, 3.149, 14.793], [9.273, 10.592, 15.379]]}, "notes_on_the_results": {"known_limit": "Where our DFT code holds a lanthanide's 4f shell in the core, it uses pslibrary's PAW files with an added f projector. That projector was set by agreement with VASP, so a repeat in VASP isn't wholly independent. "}, "run_times": ["melt and quench of 2 cells with the learned potential PET-MAD, 64 runs (164 atoms): 3,390 to 8,119 s each on 4 vCPUs (AMD EPYC).", "r²SCAN relaxation in our DFT code, 128 runs (164 atoms): 139 to 1,400 s each on 16 vCPUs (AMD EPYC, Intel Xeon).", "HSE06 single point in our DFT code, 4 runs (164 atoms): 642 to 1,086 s each on 16 vCPUs (AMD EPYC, Intel Xeon)."]}